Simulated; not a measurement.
{"fragment": "Ni(CH2CHCH)", "formula": "NiC3H4", "covered_by": "SiCl*, 9 in the cell, or 8.6 a nm²", "face": "δ-Ni₂Si(100)", "about": "Part of a network of reactions for the thermal atomic layer deposition of Ni2Si on itself. The slab was cut from the crystal at rev-vdW-DF2's lattice (a = 5.016, b = 3.715, c = 7.040 Å), and is 6.9 Å thick, with its lowest 44% of atoms held and Ni outermost. In rev-vdW-DF2 it had the lowest surface energy, by only 1 to 3%, of 57 endings of 9 low-index faces that aren't polar, each in its smallest cell, at chemical potentials midway between those of the film's equilibria with its two neighbouring solids. In rev-vdW-DF2's tests of this slab with Cl, CO and an adatom, a finer k-mesh than the energies' moved an energy of adsorption by up to 0.007 eV (0.5%), a wider cell (where the site was the same) by 0.009 eV (0.7%), and more held layers by 0.07 eV (5.0%), where the percentages are of those energies' mean size. The film is taken to be this form of the crystal, though it may grow in another, or be amorphous.", "method": "Plane-wave PAW DFT in our DFT code. rev-vdW-DF2 made the structures and vibrations, from starts that learned potentials proposed, and r²SCAN+rVV10, optB88-vdW and RPBE are single points on those structures. optB88-vdW is close kin to rev-vdW-DF2, so their agreement shows little. RPBE has no dispersion, so it binds large fragments too weakly, to the slab and to each other. A star marks what is adsorbed. Energies are electronic, with no zero-point energy unless they say so. PET-MAD ran with D3 dispersion. The slab is Ni48Si24, with its lowest 32 atoms held, in a cell of 1.05 nm² by 25 Å, with a dipole correction. Its k-mesh is 2×2 shifted for structures and 3×3 for energies, which are extrapolated from a Gaussian smearing of 0.2 eV. Each energy had a search for lower electronic states. rev-vdW-DF2's also tested for a magnet, and the other methods have spin only where it found one. In a bond or a structure the slab's atoms are marked (s) and the layer's (l), and z is from the slab's highest atom under the layer alone. Atoms count as bonded within 1.22 times the sum of their covalent radii plus 0.1 Å, and hollows of different stacking aren't told apart. Wavenumbers are with the slab held still, so by the reduced mass the stretch of a bond to one of its atoms is too low, by up to about half where that atom is much the lighter. The layer is held still too, so the stretch of a heavy atom's bond to one of its light atoms can be several times too low. The layer's copies are spectators, and whatever the equation names is added to them. Every structure has that same count, which stay whole on the slab but are arranged anew, and its energy is taken against the layer alone, as its own search arranged it, which needn't be the lowest way. What is added can squeeze the spectators into the rest of a small cell, which can cost more than on a wide face at this coverage. Only a metal atom that is added, bare or in a complex, may bond to spectators, and not if one of its ligands is their like. Any other bond to one counts as another species, and so as another step. Whether such a layer would form, or last at a process's temperature, isn't tested here.", "the_layer_alone_in_rev-vdW-DF2": {"copies_by_their_bonds": {"Si to 2 Ni": 5, "Si to 3 Ni": 2, "Si to 3 Ni and 1 Si": 1, "Si to 4 Ni and 3 Si": 1}, "contacts_of_bonding_length_between_copies": {"Cl–Si": 1, "Si–Si": 6}}, "known_errors": ["Against 9 binding energies of H, O and small molecules on Ru, Rh and Ir, derived from measurements, the mean absolute error was 0.33 eV (29% of the mean size) in rev-vdW-DF2, 0.49 (43%) in r²SCAN+rVV10, 0.33 (29%) in optB88-vdW and 0.29 (25%) in RPBE. In rev-vdW-DF2, all of them were too strong. RPBE's error is mostly that of NH₃ and two alkanes, which it binds too weakly or not at all. In rev-vdW-DF2, 7 differences between them of over 0.2 eV (0.61 on average) were 25% off, and 100% had the right sign. So rev-vdW-DF2 missed our pass mark (0.2 eV and 25%, with differences under 50% off and 85% right in sign). Trends between faces are barely tested. No measured case had a halogen, a precursor or a large ligand, or was on Mo or a compound.", "In all 26 whole reactions that were checked against tabulated enthalpies (of metal halides, carbonyls and RuO₄), all four methods put the way from the gaseous precursor to the film too far uphill, by a mean 1.6 to 1.9 eV a molecule (47% to 57% of the mean size). Their spread doesn't show this error, and how it's shared among the steps is unknown.", "That check is of clean faces. Among spectators only two values were checked, water's binding among O on Ru and CO's barrier to burning among O on Rh (with 0.44 of a layer, against the measured 0.5), and the mean absolute error was 0.18 eV (20% of the mean size) in rev-vdW-DF2, 0.33 (37%) in r²SCAN+rVV10, 0.18 (21%) in optB88-vdW and 0.27 (30%) in RPBE. These are too few for a pass.", "A lower arrangement may exist. A fragment that is no step's reactant has seldom had such a start.", "Of 161 random states and tops on covered faces, a search twice as long from another seed found one lower by over 0.1 eV for 29 (18%), by 1.12 eV at most, and only a higher one for 25. It found one for 1 of the 2 that had none.", "In 14 random cases with no spin in the narrower cells, VASP's r²SCAN+rVV10 gave the saddles' heights over their two ends within 0.008 eV of this program's on average (1.0% of their mean size), and 0.04 eV at worst."], "search": "The learned potential PET-MAD relaxed 64 starts, and then 32 changes to the lowest. Some were set aside, as a spectator broke up (22 starts); it bonded to a spectator (6 starts); a spectator rose out of contact with the slab (3 starts). Another learned potential relaxed the lowest again. DFT relaxed 4 of the proposed structures.", "reaction": "Ni(solid) + 3 CH4(g) → Ni(CH2CHCH)* + 4 H2(g)", "its_energy_eV": {"covered": {"rev-vdW-DF2": 4.14, "r²SCAN+rVV10": 4.81, "optB88-vdW": 4.14, "RPBE": 5.76, "range": "1.62 eV, 34% of their mean size (0.67 eV without RPBE)", "signs": "agree"}, "clean": {"rev-vdW-DF2": 2.78, "r²SCAN+rVV10": 3.01, "optB88-vdW": 2.88, "RPBE": 3.74}}, "rise_from_the_clean_face_eV": {"rev-vdW-DF2": 1.36, "r²SCAN+rVV10": 1.8, "optB88-vdW": 1.26, "RPBE": 2.02, "range": "0.76 eV, 47% of their mean size (0.54 eV without RPBE)", "signs": "agree"}, "in_rev-vdW-DF2": {"bonded": "Ni to 2 Ni and 1 Si; C to 1 Ni and 1 Si; Ni to a spectator's Si (×2)", "bonded_on_the_clean_face": "Ni to 2 Ni and 2 Si; C to 1 Ni and 1 Si; C to 1 Ni; H to 1 Ni", "bonds_to_the_slab_Å": {"Ni1–Si(s)": [2.37], "Ni1–Ni(s)": [2.4, 2.65], "C2–Si(s)": [1.88], "C2–Ni(s)": [2.11]}, "own_bonds_Å": {"Ni1–C2": 2.25, "C2–H3": 1.1, "Ni1–C4": 1.99, "C2–C4": 1.43, "C4–H5": 1.09, "Ni1–C6": 2.11, "C4–C6": 1.39, "C6–H7": 1.09, "C6–H8": 1.09}, "bader_charge_e": -0.98, "bader_charges_e": {"Ni1": -0.2, "C2": -0.84, "H3": 0.06, "C4": -0.08, "H5": 0.04, "C6": -0.1, "H7": 0.08, "H8": 0.07}, "work_function_eV": {"the_layer_alone": 5.38, "with_it": 5.34}, "wavenumbers_cm-1": "157 167 187 219 255 284 351 361 516 617 732 841 925 943 962 1128 1178 1229 1391 1480 2992 3028 3072 3167", "to_the_nearest_spectators_Å": ["Ni1–Si(l) 2.20", "Ni1–Si(l) 2.24", "C4–Cl(l) 3.08"], "structure_Å": "Ni1 0.00 0.00 1.03; C2 0.43 2.17 0.63; H3 -0.39 2.76 1.06; C4 1.23 1.46 1.58; H5 2.25 1.17 1.30; C6 0.69 0.98 2.77; H7 -0.23 1.40 3.17; H8 1.32 0.43 3.46; Si(s) 0.05 -1.05 -1.10; Ni(s) -0.41 1.17 -1.03; Ni(s) -2.46 -0.29 0.07; Si(s) 1.23 2.89 -0.92; Si(l) 0.99 -1.90 1.49; Si(l) -1.62 -1.32 1.85; Cl(l) 3.62 2.55 3.20"}, "run_times": ["a search for a fragment's layers with the learned potential PET-MAD (100 atoms): 3,895 s on 16 vCPUs (AMD EPYC).", "anneals by molecular dynamics, and relaxations with a learned potential, and not DFT (90 atoms): 187 s on one shared H100.", "relaxations with a learned potential, and not DFT, 2 runs (90 to 98 atoms): 1 s each on one shared H100.", "rev-vdW-DF2 relaxation of a slab in our DFT code, 9 runs (90 to 98 atoms): 80 to 386 s each on 16 vCPUs (AMD EPYC, Intel Xeon).", "rev-vdW-DF2 single point on a slab in our DFT code, with a search for lower electronic states, 3 runs (90 to 98 atoms): 52 to 668 s each on 16 vCPUs (AMD EPYC, Intel Xeon).", "a search for a fragment's poses with the learned potential PET-MAD (80 atoms): 508 s on 16 vCPUs (AMD EPYC).", "a search for a fragment's poses among spectators with the learned potential PET-MAD (98 atoms): 544 s on 16 vCPUs (Intel Xeon).", "r²SCAN+rVV10 single point on a slab in our DFT code, with a search for lower electronic states, 2 runs (90 to 98 atoms): 206 to 219 s each on 16 vCPUs (AMD EPYC).", "optB88-vdW single point on a slab in our DFT code, with a search for lower electronic states, 2 runs (90 to 98 atoms): 81 to 233 s each on 16 vCPUs (AMD EPYC, Intel Xeon).", "RPBE single point on a slab in our DFT code, with a search for lower electronic states, 2 runs (90 to 98 atoms): 50 to 82 s each on 16 vCPUs (AMD EPYC, Intel Xeon).", "rev-vdW-DF2 force constants of an adsorbate by finite differences in our DFT code, 2 runs (98 atoms): 355 to 544 s each on 16 vCPUs (AMD EPYC)."]}